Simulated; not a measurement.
{"formula": "CaNb4O8", "space_group": "Cm", "property": "orbital make-up of the electronic states", "method": {"name": "r²SCAN, with Löwdin's projections of the states", "program": "our DFT code", "known_error": "In our tests on 61 crystals, our DFT code and VASP agreed within 0.05 eV on a centre and 1 point on a share nine times in ten, but another choice of orbitals often changes a share by 10 to 60% of itself, and typically moves a centre by 0.1 eV, or by 0.3 for an early metal's d and 0.7 for a metal's p."}, "notes": ["Our DFT code projects the states on free atoms' orbitals, made orthogonal by Löwdin's method, and our own script averages over energy, so counts and shares are approximate.", "A shell's centre is the mean energy of the middle 80% of its filled states, over all its element's atoms, and its marks are the means around their 10% and 90% points. Its count includes its share of the bonds, so a formally empty shell has one too.", "What a shell has below the lowest energy that is counted, as in the 2s bands of N, O and F, is left out, so its count can be short.", "Energies are from the Fermi level, and states are counted down to −12 eV. A shell may have gaps between its marks, so its centre is a mean and needn't be a level. Weight in a distant band can pull a mark far out, and the centre too.", "Densities of states are of both spins, and are converged to about 5%, except beside narrow peaks and in dips. Those at the Fermi level are averaged over about 0.1 eV, so beside a steep edge they take in its tail.", "The rest of the states lies in shells that aren't named, such as most elements' outer s, or in no orbital, as between the atoms. Most metals' empty p shells aren't projected on, so their neighbours' counts and shares take in part of that weight.", "The empty d shell of Ca is projected on for the shares, and not for the counts.", "The d shell of Ca is wide enough to take in part of the neighbours' states, so its weight at the Fermi level can be too high."], "structure": {"cell": {"a": 9.67, "b": 10.314, "c": 9.663, "beta": 95.02}, "sites": [["Ca", "2a", 0, 0, 0], ["Ca", "2a", 0.2537, 0, 0.249], ["Ca", "2a", 0.5295, 0, 0.5254], ["Nb", "2a", 0.0277, 0, 0.5276], ["Nb", "2a", 0.2278, 0, 0.7263], ["Nb", "2a", 0.5312, 0, 0.0255], ["Nb", "2a", 0.7295, 0, 0.2258], ["Nb", "4b", 0.0138, 0.2168, 0.7413], ["Nb", "4b", 0.0177, 0.2813, 0.242], ["Nb", "4b", 0.2423, 0.2818, 0.0094], ["Nb", "4b", 0.2462, 0.2176, 0.5168], ["O", "4b", 0.0832, 0.3605, 0.8953], ["O", "4b", 0.0939, 0.1328, 0.3906], ["O", "4b", 0.1293, 0.1674, 0.1271], ["O", "4b", 0.1318, 0.3238, 0.6287], ["O", "4b", 0.1674, 0.1312, 0.8655], ["O", "4b", 0.1723, 0.3654, 0.3645], ["O", "4b", 0.3665, 0.366, 0.1659], ["O", "4b", 0.3688, 0.1319, 0.669], ["O", "4b", 0.3806, 0.3325, 0.8806], ["O", "4b", 0.385, 0.1562, 0.3796], ["O", "4b", 0.393, 0.1322, 0.0909], ["O", "4b", 0.3986, 0.3598, 0.58]], "relaxed_in": "r²SCAN", "starting_structure": "a calculated one from the Materials Project"}, "values": {"filled_shells": {"Nb 4d": {"electrons_per_atom": 3.0, "centre_eV": -5.41, "lower_mark_eV": -8.3, "upper_mark_eV": -1.3}, "O 2p": {"electrons_per_atom": 4.9, "centre_eV": -6.09, "lower_mark_eV": -8.1, "upper_mark_eV": -4.4}}, "states_at_the_fermi_level_per_eV_per_atom": 0.23, "mean_states_per_eV_per_atom_in_ranges_from_the_fermi_level": {"−1.5 to 0 eV": 0.1, "−0.3 to 0 eV": 0.14, "0 to 0.3 eV": 0.38, "0 to 1.5 eV": 0.56}, "shares_at_the_fermi_level_percent": {"Nb 4d": 77, "O 2p": 15, "Ca 3d": 2, "the rest": 7}, "states_at_the_fermi_level_per_eV_per_atom_of_its_element": {"Ca 3d": 0.049, "Nb 4d": 0.56, "O 2p": 0.054}}, "ground_state": {"method": "r²SCAN", "program": "our DFT code", "energy_above_hull_meV_per_atom": 0, "magnetic_order": "none"}, "notes_on_the_results": {"notes": ["Within 1.5 eV of the Fermi level the density of states, per eV and atom and averaged over about 0.1 eV, is highest (0.81) at +0.75 eV. Unaveraged, it is under 0.002, as in a gap or a very light band, from about −2.08 to −1.08 eV."]}, "run_times": {"this_property": ["Our DFT code, r²SCAN single point with density of states, 2 runs (39 atoms, 100 k-points, 700-point k-mesh for the density of states): 5.3 to 6.0 min each on 16 vCPUs (AMD EPYC).", "Of these, the runs added for the analysis of the shells (methods run: r²SCAN) used 96 vCPU-minutes.", "Of these, the runs added for the analysis of the Fermi level (methods run: r²SCAN) used 85 vCPU-minutes.", "A calculation may also rest on runs that weren't added for it."]}}